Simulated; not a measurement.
{"formula": "GaAlSb2", "space_group": "P-4m2", "property": "vacancy", "of": {"defect": "Al vacancy", "charge": 0}, "method": {"name": "r²SCAN+rVV10 supercell, relaxed in a fixed cell", "program": "dft", "known_error": "In 25 pure metals the vacancy's energy was 0.3 eV from the measured one on average and up to 1.1 eV off, and five vacancies other than O's in compounds with a gap were 0.2 to 1.1 eV too low; no alloy or metallic compound was checked, and of magnetic compounds only two oxides, whose O vacancies were 0.3 and 0.9 eV too high."}, "notes": ["It is in a supercell of 64 atoms that repeats every 12.3 Å.", "In the compound the chemical potential of Al is at most its element's, and wherever it is lower, the vacancy costs less by as much.", "The search can miss a lower form, in which a neighbouring anion moves into the empty site. Our studies of charges, which also began from that form, put 8 of 47 such vacancies 0.3 to 1.2 eV lower when neutral.", "This functional tends to spread holes that may really be localised, with a distortion and a deep level, and no starting structure was made to localise a single one.", "Only the neutral defect was calculated, though in a crystal with a gap a charged one may cost less.", "The values leave out spin–orbit coupling.", "The remaining notes are on the crystal's structure and ground state.", "Without spin–orbit coupling, a narrow gap in r²SCAN+rVV10 of a compound of Sb, Te, Hg or Tl can be too wide as well as too narrow.", "With spin–orbit coupling a gap in r²SCAN+rVV10 is usually too narrow, so it needn't be nearer the real one than the gap without."], "caution": "Some of these results are doubtful; see the notes after them.", "values": {"formation_energy_with_its_atom_put_in_its_element_eV": 2.75, "the_same_with_no_atom_moved_eV": 3.28, "element_as": "fcc Al (space group Fm-3m)", "change_of_net_moment_muB": null}, "structure": {"cell": {"a": 4.338, "c": 6.129}, "sites": [["Ga", "1a", 0, 0, 0], ["Al", "1c", 0.5, 0.5, 0.5], ["Sb", "2g", 0, 0.5, 0.2487]], "relaxed_in": "r²SCAN+rVV10", "starting_structure": "an ordered model of a disordered alloy, made by putting other elements into a structure from the Materials Project or the Crystallography Open Database and relaxing it with the learned potential PET-OMat"}, "ground_state": {"method": "r²SCAN+rVV10", "program": "dft", "energy_above_hull_meV_per_atom": 4, "magnetic_order": "none"}, "notes_on_the_results": {"notes": ["The energy with no atom moved is rough, since it adds the gain by relaxing as found on the relaxation's coarser k-points.", "Relaxing moves the nearest atoms: 4 Sb by 0.32 Å inwards.", "It has no moment in this cell, where both spins share an odd number of electrons equally, though a lone vacancy would have at least one unpaired. The crystal's gap in r²SCAN+rVV10 is 0.74 eV, and the vacancy leaves 3.0 holes in the valence band or near it. Electrons or holes crowd the band of so small a cell, and an estimate of that, 0.08 eV, has been taken off the energy.", "The final run's finer k-points raised the vacancy's energy by 0.15 eV, which is included. A learned potential (PET-OMat) gave DFT its first guess, and found no other low minimum by pushing the atoms around this vacancy. From the undistorted crystal, DFT reached the same energy. Two further starting structures for DFT had a new bond between two of the vacancy's anions. Those gave no clearly lower form."]}, "run_times": {"this_property": ["The learned potential PET-OMat, relaxations of a supercell with a vacancy (63 atoms, 1 defect position): 32 s on 16 vCPUs (AMD EPYC).", "r²SCAN+rVV10 relaxation in a fixed cell, 5 runs (9 k-points): from 33 s (63 atoms, 4 steps) to 72 s (63 atoms, 7 steps) on 16 vCPUs (AMD EPYC), summing to 4.1 min.", "r²SCAN+rVV10 single point, 8 runs (63 atoms): from 24 s (9 k-points) to 1.9 min (9 k-points, spin-polarised) on 16 vCPUs (AMD EPYC), summing to 7.8 min.", "r²SCAN+rVV10 single point, 3 runs: from 5 s (4 atoms, 144 k-points) to 2.6 min (63 atoms, 9 k-points, spin-polarised) on 4 vCPUs, summing to 2.8 min.", "r²SCAN+rVV10 single point (63 atoms, 9 k-points, spin-polarised): 5 s on one H100 GPU.", "Together these used 3.5 vCPU-hours and 5 s of an H100.", "Its runs, timed or not, include those on the perfect crystal, but not any shared ones behind its element's energy."]}}